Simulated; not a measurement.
{"formula": "Ca2AuGa3", "space_group": "Cm", "property": "electric field gradients and quadrupole couplings", "method": {"name": "r²SCAN", "program": "dft", "known_error": "These runs use's own PAW data, which differ from the ground state's."}, "notes": ["The gradients are for atoms at rest. Vzz is the tensor's principal value of largest size. A coupling is the size of eQVzz/h, for the isotope's tabulated quadrupole moment Q (Stone, IAEA, INDC(NDS)-0833, 2021). A site's number counts its element's sites in the structure's order.", "Spin–orbit coupling is left out, which can move the gradients at and beside Au. In our tests it moved some heavy elements' by next to nothing, and Bi's in Bi₂Se₃ by over half."], "caution": "Some of these results are doubtful; see the notes after them.", "structure": {"cell": {"a": 10.614, "b": 4.441, "c": 7.262, "beta": 132.22}, "sites": [["Ca", "2a", 0, 0, 0], ["Ca", "2a", 0.0883, 0, 0.5947], ["Au", "2a", 0.3808, 0, 0.5918], ["Ga", "2a", 0.3835, 0, 0.1914], ["Ga", "2a", 0.7083, 0, 0.0204], ["Ga", "2a", 0.7084, 0, 0.4011]], "relaxed_in": "r²SCAN", "starting_structure": "a guess, made by putting other elements into another crystal's structure, and relaxing or resizing it with learned potentials"}, "values": {"sites": {"Ca1": {"Vzz_1e21_V_per_m2": 1.36, "asymmetry": 0.01, "isotope": "43Ca", "quadrupole_coupling_size_MHz": 1.34, "highest_NQR_line_MHz": 0.287}, "Ca2": {"Vzz_1e21_V_per_m2": 1.22, "asymmetry": 0.92, "isotope": "43Ca", "quadrupole_coupling_size_MHz": 1.2, "highest_NQR_line_MHz": 0.234}, "Au": {"Vzz_1e21_V_per_m2": 21.0, "asymmetry": 0.13, "Vzz_axis": "along c", "isotope": "197Au", "quadrupole_coupling_size_MHz": 278, "highest_NQR_line_MHz": 139}, "Ga1": {"Vzz_1e21_V_per_m2": 5.9, "asymmetry": 0.02, "isotope": "69Ga", "quadrupole_coupling_size_MHz": 24.4, "highest_NQR_line_MHz": 12.2}, "Ga2": {"Vzz_1e21_V_per_m2": 3.09, "asymmetry": 0.54, "isotope": "69Ga", "quadrupole_coupling_size_MHz": 12.8, "highest_NQR_line_MHz": 6.69}, "Ga3": {"Vzz_1e21_V_per_m2": 4.96, "asymmetry": 0.04, "isotope": "69Ga", "quadrupole_coupling_size_MHz": 20.5, "highest_NQR_line_MHz": 10.3}}}, "ground_state": {"method": "r²SCAN", "program": "dft", "energy_above_hull_meV_per_atom": 5, "magnetic_order": "none"}, "notes_on_the_results": {"notes": ["By Löwdin's projections in the DFT code, Au's d orbitals hold 9.59 electrons, and dxy + dx²−y² − (dxz + dyz)/2 − dz² is −0.03, with z along the axis of Vzz. These counts move charge from anions to cations, so they compare only between sites with like neighbours, and to about 0.03 electron. A positive imbalance makes Vzz more positive, but uneven p orbitals, which aren't counted, often outweigh it.", "The gradient at Au is less sure than the known error says. Those of linear gold(I) were 11 to 38% too small, and those of square-planar gold(III) up to 1.9 mm/s off, most of all where the measured one is near zero.", "At Ca1, Ca2, Ga1, Ga2 and Ga3, a coarser mesh of k-points may change the gradient by up to a quarter, or by 0.04 × 10²¹ V/m² where it is small.", "Where the asymmetry is near 1, Vzz's sign and axis say little.", "The remaining notes are on the crystal's structure and ground state.", "Learned potentials relaxed some other structures of this formula and put them higher, and DFT didn't calculate them, so one may still be lower."]}, "run_times": {"this_property": ["r²SCAN single point with electric field gradients (6 atoms, 3,456 k-points): 65 s on 16 vCPUs (Intel Xeon).", "r²SCAN single point with electric field gradients on a coarser k-mesh as a check (6 atoms, 1,440 k-points): 2.9 min on 4 vCPUs (Intel Xeon).", "r²SCAN single point (6 atoms, 768 k-points): 52 s on 4 vCPUs (AMD EPYC).", "Together these used 32 vCPU-minutes."]}}